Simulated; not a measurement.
{"formula": "ScTaO4", "space_group": "Pnc2", "property": "point defect", "of": {"defect": "Sc on Ta's site"}, "method": {"name": "r²SCAN supercell at one k-point, searched from several starting structures in PBEsol, corrected for its size, and set against HSE06's band edges", "program": "VASP 6.6.1, with our DFT code for the band edges and the permittivity, and pydefect 0.10.1 for the correction"}, "notes": ["Charges from +2 to −2 were calculated, in a supercell of 96 atoms whose images lie 11.1 Å apart. There, at one mean-value k-point, away from Γ, VASP relaxed 17 defect structures with PBEsol, and then, with r²SCAN, the best at each charge that the defect held. A relaxation stops, often at its first step in the second functional, once it is predicted to gain under 4 meV more in the first or 8 meV in the second, and that gain is counted. One that runs out of steps may have up to 50 meV left. The size correction (after Kumagai and Oba) uses a static permittivity of 21 to 27 by axis.", "Where Sc has a partly filled d or f shell, its levels are less sure, since r²SCAN misplaces such a shell.", "The remaining notes are on the crystal's structure and ground state.", "In a wide-gap oxide of Ti, V, Nb, Ta, Mo or W, the gap in r²SCAN is typically 0 to 15% below the measured edge of absorption, by our tests."], "caution": "Some of these results are doubtful; see the notes after them.", "structure": {"cell": {"a": 5.141, "b": 4.781, "c": 5.686}, "sites": [["Sc", "2a", 0, 0, 0], ["Ta", "2b", 0.5, 0, 0.354], ["O", "4c", 0.1862, 0.212, 0.2857], ["O", "4c", 0.342, 0.738, 0.5638]], "relaxed_in": "r²SCAN", "starting_structure": "a calculated one from the Alexandria database"}, "values": {"host_band_gap_eV": 5.24, "stable_charges": null, "transition_levels": [{"charges": "+2/+1", "above_valence_band_eV": 0.77, "below_conduction_band_eV": 4.47}, {"charges": "+1/0", "above_valence_band_eV": null, "below_conduction_band_eV": null}, {"charges": "0/-1", "above_valence_band_eV": null, "below_conduction_band_eV": null}, {"charges": "-1/-2", "above_valence_band_eV": 1.36, "below_conduction_band_eV": 3.88}], "formation_energy_with_fermi_level_at_valence_band_top_eV": {"+2": 1.95, "+1": 2.72, "0": null, "-1": 4.42, "-2": 5.78}, "formation_energy_with_fermi_level_in_mid_gap_eV": 0.54, "growth_for_these_energies": {"favours_the_defect": "most", "chemical_potentials_from_elements_at_0_K_eV": {"Sc": -7.99, "Ta": -8.39}, "in_equilibrium_with": ["O₂ gas at 1000 K and 1 bar", "solid Sc₂O₃ from the Materials Project"]}, "opposite_growth": {"chemical_potentials_from_elements_at_0_K_eV": {"Sc": -3.54, "Ta": -0.11}, "in_equilibrium_with": ["solid Ta₂O₅ (structure by analogy)", "solid Ta₄O₅ (structure by analogy)"], "adds_to_formation_energy_eV": 3.83}, "unpaired_electrons": {"+2": 2, "+1": 1, "0": 0, "-1": 1, "-2": 0}, "capture_of_a_carrier": {"charge_before": -1, "captures": "electron", "zero_phonon_line_eV": 3.88, "relaxation_energy_eV": 1.14, "mean_phonon_energy_meV": 59, "huang_rhys_factor": 19.3, "classical_barrier_to_nonradiative_capture_eV": 1.66, "emission_peak_if_radiative_eV": 2.75, "emission_width_at_300_K_eV": 0.67}}, "ground_state": {"method": "r²SCAN", "program": "our DFT code", "energy_above_hull_meV_per_atom": 17, "magnetic_order": "none"}, "notes_on_the_results": {"notes": ["Aligned by the mean electrostatic potential, HSE06's valence-band top lies 0.71 eV below r²SCAN's, and its conduction-band bottom 0.39 eV above r²SCAN's, whose gap is 4.14 eV with the supercell's settings. These values leave out spin–orbit coupling, which narrows the ground state's gap by 0.02 eV. Unless it is said below, a deep level stays put while those edges move, so its depth changes by that edge's shift.", "At a charge of −2, it has 6 O at 2.03 to 2.22 Å, where Ta had 6 O at 1.91 to 2.16 Å. At a charge of −1, with one unpaired electron and 69% of the atoms' spin on one O, it has 6 O at 1.99 to 2.22 Å, where Ta had 6 O at 1.91 to 2.16 Å. At a charge of +1, with one unpaired electron and 78% of the atoms' spin on two O, it has 6 O at 1.94 to 2.25 Å, where Ta had 6 O at 1.91 to 2.16 Å, and lies 0.3 Å off the site, and one O atom has moved 1.3 Å off its site, and two O have formed a bond of 1.45 Å. At a charge of +2, with two unpaired electrons and 81% of the atoms' spin on four O, it has 6 O at 1.99 to 2.24 Å, where Ta had 6 O at 1.91 to 2.16 Å, and lies 0.3 Å off the site, and one O atom has moved 1.3 Å off its site, and two O have formed a bond of 1.45 Å.", "At a charge of −1 the defect can capture an electron from the conduction-band bottom, which frees 3.88 eV. The atoms then move, by 2.1 amu^½ Å in mass-weighted distance, and give 1.14 eV to phonons, so the emission peaks at 2.75 eV. Of that relaxation, 0.29 eV is the correction for the cell's size, mostly for the ions' polarisation beyond it. The motion and its forces are only those within the cell. By the forces that set off that motion, the phonons' mean energy is 59 meV, and so the Huang–Rhys factor is 19. That makes the band 0.61 eV wide at half its height in the cold, and 0.67 eV at 300 K. The two states' parabolas cross 1.7 eV up, which is the classical barrier to capture without light. Any error in HSE06's gap passes into these energies. Stiff modes rule the phonons' mean energy, so the Huang–Rhys factor is a lower bound. The electron is taken from its band's edge, though by this method it first traps itself in this crystal, by 0.30 eV, which would lower the zero-phonon line by as much. In our tests in GaN, this method's emission peaks were 0.15 to 0.9 eV too low.", "The closed shell at a charge of 0 came out unstable beside a stable open one, from whose structure it wasn't started. So a lower form or spin of it may have been missed, and its energy and levels aren't settled.", "These numbers aren't settled, and are only for information. The charges that came out stable are +2, +1, −1 and −2. With the Fermi level at the valence-band top, the formation energy came out at 3.68 eV at a charge of 0. Counted from the valence-band top, the runs put the level (+1/−1) at 0.85 eV.", "O₂ is taken as no richer than at 1000 K and 1 bar, and all else is at 0 K. With the Fermi level less than 2.35 eV below the conduction-band bottom its energy is below zero, so it would form until it had pushed the Fermi level back.", "By this method, the last hole at a charge of +2 is bound hardly more deeply, if at all, than one that traps itself in the perfect crystal, which gains 0.71 eV with its self-interaction avoided. So it may belong or pass to the host, and that charge may not be stable. Its structure at a charge of 0 isn't described here, and may differ by bonds that are broken or made. Each charge's spin was chosen at a k-point that splits degenerate levels, and in PBEsol unless another came close there, so a higher one may be the true one. Only the nearest neighbours are listed, so longer bonds may be left out. In such a compound of Ta, HSE06's gap may be too wide as well as too narrow, and the levels' depths err with it. The edges' error also passes into the formation energies of charged states, and of those with a shallow or localised carrier.", "The remaining notes are on the crystal's structure and ground state.", "The crystal lies 17 meV per atom above another structure of this formula, one from the Materials Project in space group P2/c."], "on_the_method": {"known_error": "This sort of defect wasn't checked systematically, but donors' levels deeper than 0.1 eV were 0.4 eV from measured ones on average, and anion vacancies' 0.6 eV; formation energies were 0.5 eV off for Schottky and Frenkel pairs, nearly all in halides, and a like calculation of neutral oxygen vacancies was 0.8 eV off."}}, "run_times": {"this_property": ["Our DFT code, r²SCAN single point (12 atoms, 72 k-points): 10 s on 4 vCPUs (AMD EPYC).", "Our DFT code, HSE06 single point with band energies (12 atoms, 36 k-points, bands at 1 k-point): 24 s on 16 vCPUs (AMD EPYC).", "Our DFT code, r²SCAN single point with band energies (12 atoms, 128 k-points, bands at 4 k-points): 13 s on 4 vCPUs (AMD EPYC).", "Our DFT code, r²SCAN DFPT Γ-point phonons, permittivity and Born charges with their ground state (12 atoms, 72 k-points, further k-points of its own for the field's response): 25 s on 16 vCPUs (AMD EPYC).", "pydefect, finite-size charge corrections, 20 runs: 2 to 4 s each on 4 vCPUs, summing to 52 s.", "Its runs, timed or not, include those on the perfect crystal, and any on an element, but not those behind its hull of competing phases."]}}